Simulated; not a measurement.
{"formula": "TlZnGaO4", "space_group": "R3m", "property": "relaxed structure and formation energy", "method": {"name": "r²SCAN", "program": "our DFT code", "known_error": "On oxides and halides in our tests, it missed measured formation enthalpies by 0.07 eV per atom and volumes by 1% on average. Its competing phases and elements may have used any of our builds. Put on one zero, their energies agreed within 0.13 meV per atom in nine of ten, but about one magnetic run in fifty ended in another state."}, "notes": ["A learned potential took the relaxation's first steps, and DFT finished it. No distortion of lower symmetry was looked for, except any that an order of spins or orbitals brings, so the crystal may be unstable against one.", "The values with spin–orbit coupling rest on a further run, with no atom moved. All the others leave it out. In our tests on six compounds, our DFT code and VASP differed by 0.01 eV per atom on average in the coupling's effect on the formation energy.", "The hull is built from a list of measured and predicted phases of these elements, in the same method. Most of those were relaxed by a learned potential and then loosely by DFT, which in a few left the potential's cell as it was.", "Without spin–orbit coupling, which lowers free atoms of Tl, Pb, Bi and Po, the cohesive energy is too high.", "A label such as O1 counts that element's sites, in the structure's order.", "The formation energy is relative to hcp Tl, hcp Zn, α-Ga and O₂ molecules.", "Our list of phases has no other structure of this formula, so none was compared.", "The gap of an oxide of Zn, Cd, In or tetravalent Sn in r²SCAN is often half the real one."], "values": {"formation_energy_eV_per_atom": -1.478, "energy_above_hull_meV_per_atom": 41, "cohesive_energy_eV_per_atom": 4.02, "band_gap_eV": 0.86, "gap_is_direct": true, "least_direct_gap_eV": 0.86, "density_g_per_cm3": 7.83, "volume_Å3_per_atom": 12.22, "magnetic_order": "none", "formation_energy_with_spin_orbit_eV_per_atom": -1.464, "band_gap_with_spin_orbit_eV": 0.84, "least_direct_gap_with_spin_orbit_eV": 0.84, "dimensions_of_bonding": 3, "is_polar": true, "nearest_neighbours_Å": {"Ga–O": 1.93, "Zn–O": 1.97, "Tl–O": 2.26}, "neighbours": {"Tl": "6 O (3 at 2.26 and 3 at 2.27 Å) [TlO₆ octahedron, angles 84 to 97°]", "Zn": "5 O (1 at 1.97, 3 at 2.01 and 1 at 2.40 Å) [distorted ZnO₅ trigonal bipyramid]", "Ga": "5 O (1 at 1.93 and 4 at 1.95 Å) [GaO₅ trigonal bipyramid]", "O1": "3 Ga at 1.95 Å and 1 Zn at 2.40 Å", "O2": "1 Zn at 1.97 Å and 3 Tl at 2.26 Å", "O3": "1 Ga at 1.93 Å and 3 Tl at 2.27 Å", "O4": "1 Ga at 1.95 Å and 3 Zn at 2.01 Å"}, "shortest_distances_of_other_pairs_Å": {"Zn–Ga": 3.13, "Tl–Tl": 3.38, "Zn–Zn": 3.38, "Ga–Ga": 3.38, "Tl–Ga": 3.66, "Tl–Zn": 3.67}, "lowest_mixture_of_other_formulas": [{"formula": "ZnGa2O4", "space_group": "Fd-3m", "share_of_atoms": 0.5, "formation_energy_eV_per_atom": -2.012, "structure_is_from": "the Materials Project"}, {"formula": "Tl2O3", "space_group": "Ia-3", "share_of_atoms": 0.357, "formation_energy_eV_per_atom": -0.783, "structure_is_from": "the Materials Project"}, {"formula": "ZnO", "space_group": "P6_3mc", "share_of_atoms": 0.143, "formation_energy_eV_per_atom": -1.636, "structure_is_from": "the Materials Project"}], "energy_above_that_mixture_meV_per_atom": 41}, "structure": {"cell": {"a": 3.379, "c": 25.946}, "sites": [["Tl", "3a", 0, 0, 0], ["Zn", "3a", 0, 0, 0.2136], ["Ga", "3a", 0, 0, 0.7861], ["O", "3a", 0, 0, 0.1211], ["O", "3a", 0, 0, 0.2897], ["O", "3a", 0, 0, 0.7117], ["O", "3a", 0, 0, 0.8613]], "relaxed_in": "r²SCAN", "before_relaxation": {"source": "a calculated one, made by putting other elements into a structure from the Materials Project or the Crystallography Open Database and relaxing it with the learned potential PET-OMat", "space_group": "R3m", "cell": {"a": 3.439, "c": 26.255}, "sites": [["Tl", "3a", 0, 0, 0], ["Zn", "3a", 0, 0, 0.2133], ["Ga", "3a", 0, 0, 0.7861], ["O", "3a", 0, 0, 0.1217], ["O", "3a", 0, 0, 0.2898], ["O", "3a", 0, 0, 0.7116], ["O", "3a", 0, 0, 0.8615]]}}, "notes_on_the_results": {"notes": ["Through its 6 O, Tl shares edges with 6 Tl, and corners with 3 Zn and 3 Ga. Through its 5 O, Zn shares edges with 3 Ga, and corners with 3 Tl and 6 Zn (Zn–O–Zn 114°). Through its 5 O, Ga shares edges with 3 Zn, and corners with 3 Tl and 6 Ga (Ga–O–Ga 120°).", "No moments survive from a start with parallel spins.", "The band gap is direct, at Γ."]}, "run_times": {"relaxation_and_ground_state": ["Our DFT code, r²SCAN single point, 4 runs (7 atoms): from 7 s (98 k-points, spin-polarised) to 18 s (169 k-points) on 4 vCPUs, summing to 45 s.", "Our DFT code, r²SCAN relaxation (7 atoms, 338 k-points, 5 steps): 12 s on 4 vCPUs (Intel Xeon 6975P-C).", "Our DFT code, r²SCAN single point with band energies, 2 runs (7 atoms, 338 k-points): 9 s (bands at 3 k-points) and 15 s (bands at 165 k-points) on 4 vCPUs (Intel Xeon).", "Our DFT code, r²SCAN+SOC single point with band energies (7 atoms, 169 k-points, bands at 8 k-points): 12 s on 4 vCPUs (Intel Xeon 6975P-C).", "Together these used 6.2 vCPU-minutes."]}}